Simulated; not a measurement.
{"material": "amorphous Hf₅₄Zr₂₆Al₁₅La₅ oxide", "nominal_atomic_percent": {"Al": 5.17, "Hf": 18.62, "La": 1.72, "O": 65.52, "Zr": 8.97}, "how_its_cells_were_made": "The learned potential PET-MAD-S 1.6 cooled 6 melts of about 100 atoms (starting temperature 4300 to 4500 K) at 94 to 99 K/ps, with its pressure corrected to DFT's, to 45% of their starting temperature, and then to 300 K in a few ps. VASP, in r²SCAN+rVV10 without spin, then relaxed each glass's atoms and volume at 0 K. Springs kept the hot anions from pairing. So fast a quench leaves more disorder than a real glass has, and the composition may really crystallise or unmix.", "cell": "Number 5 of 6. One cell's values scatter about the glass's.", "atoms_in_the_cell": {"Al": 5, "Hf": 19, "La": 1, "O": 65, "Zr": 9}, "structure": {"method": "A learned potential's quench, last relaxed in r²SCAN+rVV10 by our DFT code.", "cubic_cell_side_angstrom": 10.715, "positions_angstrom": {"Al": [[6.28, 0.51, 4.9], [0.43, 2.87, 2.69], [2.41, 10.32, 9.5], [8.91, 5.6, 6.66], [4.1, 5.23, 10.47]], "Hf": [[0.86, 3.65, 6.41], [4.66, 2.28, 0.3], [10.6, 8.67, 10.2], [8.6, 0.07, 2.03], [2.61, 5.81, 4.06], [5.27, 7.85, 5.4], [1.36, 0.14, 1.63], [9.56, 2.79, 0.06], [6.88, 4.79, 9.24], [3.11, 7.68, 1.2], [0.96, 5.81, 9.02], [1.72, 2.57, 9.72], [8.35, 7.01, 3.79], [10.14, 0.49, 7.63], [0.2, 7.91, 6.71], [7.17, 7.9, 0.98], [0.32, 5.49, 1.63], [7.69, 8.24, 8.36], [6.72, 1.35, 7.8]], "La": [[5.84, 4.35, 5.89]], "O": [[4.94, 0.47, 1.03], [1.8, 1.72, 3.12], [7.73, 6.09, 7.89], [3.57, 9.07, 6.14], [2.27, 4.17, 5.22], [0.62, 4.33, 10.45], [2.69, 1.02, 8.37], [6.63, 6.49, 4.81], [8.56, 1.49, 8.19], [3.85, 9.31, 9.12], [10.28, 10.14, 0.91], [8.25, 1.51, 0.73], [4.22, 6.3, 6.34], [5.39, 1.28, 9.39], [9.93, 1.35, 3.02], [6.42, 3.38, 8.05], [0.45, 6.88, 0.15], [0.72, 9.91, 3.37], [9.37, 0.85, 5.67], [3.33, 3.65, 10.39], [1.96, 7.18, 7.76], [7.13, 6.25, 2.13], [9.83, 3.8, 1.87], [0.86, 1.68, 6.65], [3.82, 7.56, 3.89], [10.61, 3.05, 4.57], [10.54, 5.23, 7.21], [9.88, 6.16, 3.06], [1.9, 9.19, 0.27], [7.01, 10.14, 8.77], [1.81, 6.87, 2.42], [5.82, 4.08, 0.25], [5.02, 8.41, 1.27], [6.09, 9.41, 4.34], [2.7, 0.94, 0.07], [9.24, 7.11, 5.73], [8.38, 8.61, 2.65], [8.63, 8.18, 10.34], [10.67, 1.86, 9.23], [0.77, 9.92, 8.83], [1.6, 4.37, 2.73], [7.48, 0.76, 3.57], [4.37, 4.64, 3.95], [1.82, 4.01, 8.19], [8.38, 4.23, 5.77], [3.08, 9.65, 2.53], [4.83, 0.92, 3.89], [0.68, 9.68, 5.98], [0.69, 2.05, 0.95], [5.92, 8.07, 7.29], [9.23, 9.31, 7.54], [6.94, 9.9, 1.11], [4.12, 2.4, 5.95], [5.58, 0.12, 6.56], [4.24, 5.89, 1.4], [5.0, 5.68, 9.0], [4.52, 2.88, 2.2], [2.53, 0.41, 4.98], [2.9, 6.55, 10.06], [6.94, 1.99, 5.76], [6.23, 7.91, 9.87], [1.41, 7.18, 5.11], [10.28, 7.29, 8.57], [6.99, 3.68, 3.56], [8.57, 4.34, 10.06]], "Zr": [[3.52, 2.51, 3.99], [5.75, 4.64, 2.38], [5.56, 9.99, 10.11], [3.59, 0.52, 6.65], [3.99, 7.3, 8.11], [0.42, 0.76, 4.71], [8.5, 2.54, 4.49], [5.1, 10.03, 2.61], [2.28, 8.99, 4.48]]}}, "density": {"method": "The volume that VASP's r²SCAN+rVV10 gave after the learned potential's quench.", "known_error": "It was 4% from the measured density (root mean square) in 45 oxide glasses and dense films.", "g_per_cm3": 7.46}, "thermal_conductivity": {"method": "Calculated by the harmonic theory of Allen and Feldman, in r²SCAN+rVV10 without spin, by our plane-wave PAW DFT code. That relaxed the cell's atoms again at its volume, to 0.003 eV/Å, and found its force constants by perturbation theory, at 500 eV and Γ. They were interpolated to 4×4×4 wavevectors, with the long-ranged forces of the Born charges. A mode's diffusivity sums its couplings to the others by the heat flux, and we gave that sum's delta function a Gaussian's standard deviation of 1.2 meV, which is four spacings of the lower half of the modes. The modes have Bose–Einstein statistics, and the structure is frozen at every temperature. Anharmonicity, the long free paths of sound waves, any electrons' heat and a film's interfaces are left out.", "known_error": "It usually reads low, and it failed its check on films. For about 55 bulk oxide glasses at room temperature, it gave a median 0.8 of the measured value, and 0.65 to 1.1 for eight in ten. About a quarter of those were measured as diffusivities, which we multiplied by our own heat capacities. For 19 oxide and nitride films the median was 0.8 too, but that range was 0.5 to 1.6, and it predicted the changes between one laboratory's films no better than assuming none. In–Zn and In–Ga–Zn oxides read 0.45 to 0.75, and no oxide of Hf or Zr could be checked. Other temperatures are nearly unchecked, and the cold values can be much lower still, as Si₃N₄'s was at 100 K.", "at_300_k_w_per_m_k": 0.853, "along_x_y_and_z_at_300_k_w_per_m_k": [0.793, 0.894, 0.872], "by_temperature_w_per_m_k": {"100 K": 0.411, "150 K": 0.574, "200 K": 0.698, "250 K": 0.788, "300 K": 0.853, "400 K": 0.935, "500 K": 0.981, "600 K": 1.01}}, "dielectric_response": {"method": "Perturbation theory in r²SCAN+rVV10 by our DFT code, on a shifted 2×2×2 mesh, with the ions' part from the harmonic modes at Γ. One soft mode can dominate that part in a cell.", "known_error": "These weren't themselves checked against measurements. In 356 oxide cells both constants were a median 2% above those of a method in VASP, whose static constant erred by about 25% against measured oxides. That one was 1.6 to 1.8 times too high for five of nine films with much La or Zr, and only 0.4 to 0.6 of the four highest measured constants, those of Nb₂O₅, SrTa₂O₆, LaLuO₃ and a bismuth borate.", "electronic_dielectric_constant": 4.24, "static_dielectric_constant": 18.8, "mean_born_charges_e": {"Al": 2.93, "Hf": 5.0, "La": 4.24, "O": -2.44, "Zr": 4.96}}, "run_times": ["r²SCAN+rVV10 relaxation, perturbation theory with a field and Allen–Feldman sums in our DFT code (99 atoms): 642 s on 16 vCPUs (AMD EPYC)."]}